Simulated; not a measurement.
{"material": "amorphous SiO₂/largely crystalline HfO₂ with an oxide layer of 50% Be and 50% V, at 10.9×10¹⁴ cations/cm²", "family": "thinner and thicker dipole layers between amorphous silica and largely crystalline hafnia", "design": {"dopant": "V", "codopant": "Be", "share": 50, "cations": 12}, "added_cations_1e14_per_cm2": {"Be": 5.44, "V": 5.44}, "method": "Learned potentials made this structure. NEP89 quenched the two films, and PET-MAD relaxed them, and then, with every mass set to 25 u, melted the middle of the stack at 5000 K, held it at 3200 K for 4.5 ps, cooled it to 1400 K in 9 ps and then to 100 K, and relaxed it. r²SCAN at 500 eV (PAW, Γ point, dipole correction) then relaxed it for up to 12 steps, towards 0.12 eV/Å. Atoms tagged 0 stayed where the potentials put them, and those tagged 2 moved as one body. The undoped stacks' and crystalline oxides' values were calculated beforehand in the DFT code, with the same PAW files. A threshold shift is the vacuum step of a blank, which is the same stack with a layer of HfO₂, less this stack's. The blank's layer has as many cations as this one. What HSE06 adds to the blank is taken from a blank with eight. No cell was tested for whether bonds still join the silica to the hafnia.", "check_against_measurements": "At this dose the method failed its check. With La, Al and Y, mean shifts from the blank were 0.37 V off, where predicting no shift gives 0.29, though the three came out in the measured order. From the stack with no layer, which wasn't the check's zero, they were 0.20 V off. The measured values were interpolated or scaled from other doses, and the other elements and quantities are unchecked at this one. No measured shift was compared for Be. No measured shift was compared for V.", "limits": "There is no silicon channel, gate metal or fixed charge, and the layer was put at the interface by hand. The potentials have no explicit long-range electrostatics. PET-MAD's energies favour large dipoles more than r²SCAN's do, so it probably exaggerates differences between layers. The slab's free faces can set its gap. The melt's height is fixed by an assumed volume for each oxide, which the added thickness mostly repeats.", "note": "This is one small glass. Its step scatters from glass to glass by 0.6 to 1.2 V, depending on the layer, so only the mean of many is a prediction. A state's shares are as the DFT code divides it among the atoms, and another division would give other shares.", "zero_of_the_shifts": "The blank only adds HfO₂ to HfO₂, which should shift nothing, yet its vacuum step lies 0.41 ± 0.05 V from that of the stack with no layer, for an unknown cause. So the zero of these shifts is unsure by about that much, and those from the blank were mostly more negative than the measured ones. This layer's mean shift is negative from the blank and positive from the stack with no layer, so the calculation doesn't show which way it moves a threshold.", "threshold_shift_of_all_cells_V": {"mean": -0.042, "standard_error": 0.078, "cells": 124, "mean_from_the_stack_with_no_layer": 0.357}, "r2SCAN": {"vacuum_step_hafnia_less_silica_eV": -1.828, "slab_gap_eV": 1.793, "highest_filled_state_shares": {"Si": 0.04, "O": 0.96, "Hf": 0.0, "V": 0.0, "Be": 0.0}, "lowest_empty_state_shares": {"Si": 0.0, "O": 0.23, "Hf": 0.03, "V": 0.74, "Be": 0.0}, "threshold_shift_V": -0.165, "largest_force_left_eV_per_angstrom": 0.072, "dopants": {"Be": {"effective_coordination_number": 3.36, "oxygen_bond_angstrom": 1.597, "share_of_its_oxygens_on_Si": 0.31, "share_of_its_oxygens_on_Hf": 0.44}, "V": {"effective_coordination_number": 4.19, "oxygen_bond_angstrom": 1.733, "share_of_its_oxygens_on_Si": 0.27, "share_of_its_oxygens_on_Hf": 0.54}}, "Si_O_Si_bridges": 41, "oxygens_on_one_Si": 15, "O_O_bonds": 0}, "structure_from_the_learned_potentials": {"cell_angstrom": [10.5, 10.5, 30.0], "elements": "Si Si Si O O Si O Si O O O O O Si O Si O Si O O O Si O O Si O O O O O Si Si Si O Si Si O Si O O O O Si O Si O O O O O Si Si O O O Si Si O O O Si O O Si O O O O O O O O O O Hf O Hf Hf Hf O O Hf O O O O O O Hf Hf O Hf Hf O O Hf Hf O O Hf Hf Hf O O O Hf O Hf O Hf Hf O O O O O Hf O O Hf O O O O O O O O O O Hf O O O O O Hf O O Hf O O O Hf V Be O V O O O V O O O O O O V V O O O O Be O O Be O Be O O Be O Be V O", "tags": "011111111000010101011101111100100011001111100111110000000001000010010111211122221121122112212122121221212111221211121122111121211211222121222221111111111111111111111111111111111", "positions_angstrom": [[6.223, 4.49, 6.532], [6.372, 4.426, 9.625], [8.304, 2.241, 10.403], [3.151, 1.062, 12.649], [8.552, 10.001, 12.661], [1.308, 5.658, 10.618], [1.047, 4.964, 9.174], [9.017, 8.69, 11.872], [10.481, 5.652, 11.484], [4.187, 0.811, 5.881], [7.568, 8.087, 5.983], [6.368, 3.982, 8.06], [7.666, 4.291, 5.784], [5.084, 7.695, 12.225], [9.73, 7.758, 7.464], [3.666, 10.407, 11.611], [4.166, 2.169, 8.075], [6.585, 7.667, 17.837], [9.373, 4.705, 7.718], [9.1, 2.053, 11.86], [0.678, 1.619, 16.666], [9.423, 5.722, 16.137], [4.89, 8.663, 6.336], [3.871, 8.596, 14.75], [8.617, 1.072, 13.044], [4.934, 4.768, 10.321], [7.975, 8.032, 10.823], [5.481, 7.575, 10.674], [3.679, 10.112, 8.175], [10.27, 10.38, 7.192], [7.614, 0.349, 9.072], [9.988, 9.17, 8.205], [6.169, 7.696, 6.792], [6.127, 0.39, 8.356], [6.848, 7.343, 9.874], [4.021, 4.956, 11.648], [9.416, 6.224, 5.434], [9.2, 7.764, 5.929], [9.498, 3.62, 10.107], [2.475, 4.763, 11.292], [4.542, 9.231, 12.324], [10.446, 8.897, 11.195], [1.32, 8.686, 10.366], [8.571, 9.499, 8.882], [10.389, 3.931, 8.731], [6.385, 7.375, 13.197], [7.42, 0.734, 10.629], [7.267, 5.788, 9.754], [1.872, 7.177, 10.451], [5.753, 7.49, 16.478], [9.216, 4.729, 6.088], [3.746, 9.859, 6.554], [6.428, 7.874, 8.415], [5.076, 3.48, 5.926], [2.205, 9.547, 6.014], [0.645, 10.102, 5.858], [0.906, 2.618, 6.189], [0.977, 9.071, 8.826], [0.717, 1.18, 5.386], [8.552, 1.689, 8.816], [3.995, 2.358, 6.455], [5.842, 6.102, 6.493], [2.51, 2.918, 6.063], [4.596, 0.791, 8.838], [4.423, 0.744, 10.435], [0.59, 2.769, 7.809], [10.373, 3.712, 5.512], [2.371, 9.714, 10.976], [10.183, 8.895, 5.163], [7.232, 1.625, 13.688], [7.79, 8.712, 17.616], [4.354, 3.724, 12.689], [9.711, 4.624, 23.015], [4.368, 0.714, 21.153], [8.219, 4.753, 19.272], [7.982, 3.236, 20.747], [0.962, 0.489, 23.308], [6.211, 8.397, 24.405], [2.707, 3.15, 24.407], [6.211, 9.871, 23.015], [7.923, 5.976, 21.111], [9.748, 2.097, 20.716], [6.21, 1.898, 22.822], [0.976, 0.79, 21.106], [0.994, 3.456, 21.211], [4.459, 1.854, 24.78], [0.961, 1.859, 24.78], [4.457, 3.164, 20.664], [8.012, 10.043, 19.458], [9.71, 3.152, 24.407], [2.712, 9.874, 23.021], [9.673, 7.425, 20.718], [6.208, 3.149, 24.406], [1.012, 5.977, 21.252], [0.961, 7.107, 24.78], [9.714, 8.401, 24.409], [6.379, 1.739, 15.407], [2.711, 1.901, 22.822], [9.585, 9.864, 16.321], [4.46, 0.487, 23.306], [4.458, 5.735, 23.3], [2.358, 2.394, 17.424], [6.214, 7.147, 22.818], [4.478, 6.035, 21.11], [7.956, 1.854, 24.778], [0.947, 9.849, 19.367], [4.355, 5.151, 17.696], [2.752, 2.152, 20.733], [7.962, 7.104, 24.774], [0.96, 5.74, 23.304], [6.109, 7.24, 20.732], [0.957, 4.301, 24.833], [6.887, 6.384, 18.8], [8.142, 5.156, 12.412], [2.683, 0.765, 19.065], [4.459, 4.295, 24.828], [2.773, 7.18, 20.717], [8.671, 4.942, 17.306], [9.717, 1.903, 22.823], [2.711, 8.399, 24.407], [6.213, 0.613, 19.272], [2.02, 3.246, 19.108], [0.934, 8.484, 20.879], [9.968, 5.936, 19.423], [7.959, 4.296, 24.829], [7.86, 8.535, 20.771], [9.713, 9.874, 23.02], [4.477, 8.554, 21.05], [8.178, 6.097, 15.066], [6.21, 4.621, 23.015], [4.394, 9.948, 19.537], [8.038, 0.74, 21.16], [4.462, 7.102, 24.774], [2.709, 7.15, 22.82], [9.721, 7.153, 22.821], [2.384, 7.026, 16.981], [7.959, 5.736, 23.302], [5.768, 8.486, 19.001], [2.708, 4.623, 23.018], [7.96, 0.485, 23.307], [4.463, 9.544, 24.832], [7.959, 9.546, 24.832], [0.963, 9.549, 24.837], [6.176, 2.208, 20.638], [9.686, 0.967, 15.986], [2.7, 8.49, 17.613], [7.026, 3.263, 10.504], [3.398, 2.552, 13.57], [10.002, 3.574, 19.264], [4.407, 2.345, 17.463], [5.918, 10.323, 15.572], [0.878, 4.686, 19.88], [9.154, 7.582, 13.086], [8.163, 1.63, 16.449], [9.719, 8.712, 19.017], [1.231, 9.11, 17.455], [9.742, 1.177, 14.254], [6.177, 3.711, 16.078], [5.328, 3.809, 17.541], [7.896, 6.468, 13.424], [2.192, 5.702, 19.177], [10.007, 7.213, 16.659], [9.708, 0.699, 19.189], [0.05, 4.971, 15.307], [9.327, 4.737, 11.357], [4.143, 6.383, 12.438], [4.347, 2.056, 14.837], [1.364, 4.266, 15.33], [2.188, 4.234, 16.661], [0.994, 7.662, 16.871], [6.473, 3.583, 18.857], [3.947, 9.506, 17.3], [2.765, 5.592, 17.506], [2.021, 3.278, 14.213], [9.335, 8.55, 17.317], [4.872, 8.982, 15.918], [2.805, 8.593, 19.244]]}, "structure_after_r2SCAN": {"cell_angstrom": [10.5, 10.5, 30.0], "elements": "Si Si Si O O Si O Si O O O O O Si O Si O Si O O O Si O O Si O O O O O Si Si Si O Si Si O Si O O O O Si O Si O O O O O Si Si O O O Si Si O O O Si O O Si O O O O O O O O O O Hf O Hf Hf Hf O O Hf O O O O O O Hf Hf O Hf Hf O O Hf Hf O O Hf Hf Hf O O O Hf O Hf O Hf Hf O O O O O Hf O O Hf O O O O O O O O O O Hf O O O O O Hf O O Hf O O O Hf V Be O V O O O V O O O O O O V V O O O O Be O O Be O Be O O Be O Be V O", "tags": "011111111000010101011101111100100011001111100111110000000001000010010111211122221121122112212122121221212111221211121122111121211211222121222221111111111111111111111111111111111", "positions_angstrom": [[6.223, 4.49, 6.532], [6.389, 4.388, 9.626], [8.319, 2.199, 10.434], [3.202, 0.948, 12.639], [8.586, 9.847, 12.545], [1.36, 5.632, 10.583], [1.074, 4.934, 9.151], [9.121, 8.518, 11.845], [10.515, 5.672, 11.426], [4.187, 0.811, 5.881], [7.568, 8.087, 5.983], [6.368, 3.982, 8.06], [7.666, 4.291, 5.784], [5.169, 7.622, 12.269], [9.73, 7.758, 7.464], [3.748, 10.312, 11.595], [4.166, 2.169, 8.075], [6.713, 7.187, 17.89], [9.373, 4.705, 7.718], [9.156, 1.942, 11.868], [0.772, 1.184, 16.671], [9.5, 5.328, 16.171], [4.89, 8.663, 6.336], [4.055, 8.165, 14.767], [8.709, 0.885, 13.012], [4.948, 4.727, 10.314], [8.13, 7.887, 10.75], [5.603, 7.568, 10.726], [3.679, 10.112, 8.175], [10.27, 10.38, 7.192], [7.608, 0.344, 9.08], [9.988, 9.17, 8.205], [6.169, 7.696, 6.792], [6.127, 0.39, 8.356], [6.911, 7.301, 9.846], [4.043, 4.897, 11.646], [9.416, 6.224, 5.434], [9.2, 7.764, 5.929], [9.524, 3.599, 10.124], [2.491, 4.725, 11.3], [4.609, 9.16, 12.374], [10.577, 8.752, 11.25], [1.398, 8.618, 10.326], [8.571, 9.499, 8.882], [10.389, 3.931, 8.731], [6.466, 7.255, 13.248], [7.402, 0.715, 10.639], [7.287, 5.74, 9.723], [1.971, 7.117, 10.345], [5.899, 7.069, 16.512], [9.216, 4.729, 6.088], [3.746, 9.859, 6.554], [6.428, 7.874, 8.415], [5.076, 3.48, 5.926], [2.205, 9.547, 6.014], [0.645, 10.102, 5.858], [0.906, 2.618, 6.189], [0.977, 9.071, 8.826], [0.717, 1.18, 5.386], [8.558, 1.675, 8.844], [3.995, 2.358, 6.455], [5.842, 6.102, 6.493], [2.51, 2.918, 6.063], [4.596, 0.791, 8.838], [4.476, 0.698, 10.44], [0.59, 2.769, 7.809], [10.373, 3.712, 5.512], [2.478, 9.616, 10.93], [10.183, 8.895, 5.163], [7.339, 1.383, 13.72], [7.909, 8.25, 17.687], [4.375, 3.649, 12.671], [9.832, 4.101, 23.08], [4.483, 0.193, 21.213], [8.341, 4.247, 19.305], [8.105, 2.717, 20.79], [1.083, -0.034, 23.373], [6.332, 7.874, 24.47], [2.828, 2.628, 24.472], [6.332, 9.348, 23.08], [8.045, 5.452, 21.157], [9.857, 1.588, 20.781], [6.331, 1.376, 22.887], [1.106, 0.281, 21.165], [1.088, 2.962, 21.296], [4.58, 1.331, 24.845], [1.081, 1.336, 24.845], [4.578, 2.648, 20.732], [8.138, 9.533, 19.533], [9.831, 2.63, 24.472], [2.833, 9.351, 23.086], [9.794, 6.912, 20.784], [6.328, 2.627, 24.472], [1.128, 5.466, 21.321], [1.082, 6.584, 24.846], [9.834, 7.879, 24.474], [6.489, 1.378, 15.43], [2.832, 1.378, 22.886], [9.695, 9.434, 16.34], [4.581, -0.036, 23.372], [4.579, 5.213, 23.365], [2.44, 1.905, 17.505], [6.334, 6.625, 22.883], [4.602, 5.52, 21.172], [8.077, 1.332, 24.843], [1.067, 9.342, 19.441], [4.46, 4.706, 17.774], [2.882, 1.631, 20.808], [8.082, 6.581, 24.839], [1.081, 5.218, 23.369], [6.231, 6.717, 20.788], [1.077, 3.778, 24.898], [7.022, 5.897, 18.845], [8.207, 5.074, 12.402], [2.809, 0.27, 19.11], [4.58, 3.772, 24.893], [2.902, 6.663, 20.781], [8.757, 4.521, 17.334], [9.837, 1.38, 22.888], [2.832, 7.877, 24.472], [6.334, 0.099, 19.331], [2.132, 2.732, 19.207], [1.057, 7.968, 20.942], [10.105, 5.425, 19.486], [8.08, 3.774, 24.894], [7.976, 8.018, 20.836], [9.834, 9.351, 23.085], [4.6, 8.038, 21.114], [8.296, 5.82, 15.092], [6.33, 4.098, 23.08], [4.514, 9.431, 19.592], [8.156, 0.228, 21.23], [4.583, 6.579, 24.838], [2.83, 6.628, 22.885], [9.842, 6.63, 22.886], [2.482, 6.542, 17.051], [8.08, 5.213, 23.367], [5.876, 7.966, 19.064], [2.828, 4.1, 23.083], [8.081, -0.037, 23.372], [4.584, 9.021, 24.897], [8.08, 9.023, 24.898], [1.084, 9.026, 24.902], [6.297, 1.692, 20.698], [9.8, 0.537, 15.962], [2.814, 7.992, 17.682], [7.055, 3.244, 10.527], [3.527, 2.403, 13.559], [10.124, 3.061, 19.313], [4.488, 1.902, 17.458], [5.999, 9.966, 15.639], [0.994, 4.168, 19.957], [9.194, 7.454, 13.118], [8.301, 1.215, 16.442], [9.842, 8.213, 19.09], [1.356, 8.643, 17.514], [9.839, 0.828, 14.233], [6.325, 3.308, 16.192], [5.424, 3.357, 17.62], [7.968, 6.32, 13.482], [2.304, 5.19, 19.255], [10.118, 6.785, 16.726], [9.822, 0.198, 19.264], [0.129, 4.565, 15.358], [9.374, 4.736, 11.304], [4.209, 6.319, 12.427], [4.553, 1.86, 14.752], [1.441, 3.866, 15.449], [2.241, 3.761, 16.787], [1.109, 7.202, 16.926], [6.57, 3.085, 18.933], [4.065, 8.997, 17.353], [2.854, 5.109, 17.582], [2.147, 3.023, 14.277], [9.454, 8.124, 17.355], [5.018, 8.562, 15.961], [2.924, 8.078, 19.309]]}, "run_times": ["melt and quench of 2 cells with the learned potential PET-MAD, 64 runs (177 atoms): 2,160 to 5,797 s each on 4 vCPUs (AMD EPYC, Intel Xeon).", "r²SCAN relaxation, 128 runs (177 atoms): 133 to 955 s each on 16 vCPUs (AMD EPYC, Intel Xeon).", "HSE06 single point, 4 runs (177 atoms): 702 to 1,275 s each on 16 vCPUs (AMD EPYC, Intel Xeon)."]}